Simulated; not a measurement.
{"formula": "Sc5Co2Cu", "space_group": "I4/mcm", "property": "orbital make-up of the electronic states", "method": {"name": "r²SCAN, with Löwdin's projections of the states", "program": "our DFT code", "known_error": "In our tests on 61 crystals, our DFT code and VASP agreed within 0.05 eV on a centre and 1 point on a share nine times in ten, but another choice of orbitals often changes a share by 10 to 60% of itself, and typically moves a centre by 0.1 eV, or by 0.3 for an early metal's d and 0.7 for a metal's p."}, "notes": ["Our DFT code projects the states on free atoms' orbitals, made orthogonal by Löwdin's method, and our own script averages over energy, so counts and shares are approximate.", "A shell's centre is the mean energy of the middle 80% of its filled states, over all its element's atoms, and its marks are the means around their 10% and 90% points. Its count includes its share of the bonds, so a formally empty shell has one too.", "Energies are from the Fermi level, and states are counted down to −12 eV, or −17 for Sc 3d. A shell may have gaps between its marks, so its centre is a mean and needn't be a level. Weight in a distant band can pull a mark far out, and the centre too.", "Densities of states are of both spins, and are converged to about 5%, except beside narrow peaks and in dips. Those at the Fermi level are averaged over about 0.1 eV, so beside a steep edge they take in its tail.", "The rest of the states lies in shells that aren't named, such as most elements' outer s, or in no orbital, as between the atoms. Most metals' empty p shells aren't projected on, so their neighbours' counts and shares take in part of that weight.", "The d shell of Sc is wide enough to take in part of the neighbours' states, so its weight in the filled states and at the Fermi level can be too high.", "The remaining notes are on the crystal's structure and ground state.", "r²SCAN puts the magnetic metals Cr, Fe and Co too low in energy beside many of their compounds, so one that has been made can seem unstable, most of all where that element is among its competing phases."], "caution": "The crystal's structure or ground state is in some doubt; see the notes after the results.", "values": {"filled_shells": {"Sc 3d": {"electrons_per_atom": 1.9, "centre_eV": -1.62, "lower_mark_eV": -3.3, "upper_mark_eV": -0.2}, "Co 3d": {"electrons_per_atom": 8.0, "centre_eV": -1.73, "lower_mark_eV": -2.5, "upper_mark_eV": -0.8}, "Cu 3d": {"electrons_per_atom": 9.7, "centre_eV": -3.2, "lower_mark_eV": -3.4, "upper_mark_eV": -2.7}}, "states_at_the_fermi_level_per_eV_per_atom": 0.83, "mean_states_per_eV_per_atom_in_ranges_from_the_fermi_level": {"−1.5 to 0 eV": 1.02, "−0.3 to 0 eV": 0.8, "0 to 0.3 eV": 0.89, "0 to 1.5 eV": 1.19}, "shares_at_the_fermi_level_percent": {"Sc 3d": 65, "Co 3d": 13, "Cu 3d": 1, "the rest": 21}, "states_at_the_fermi_level_per_eV_per_atom_of_its_element": {"Sc 3d": 0.87, "Co 3d": 0.44, "Cu 3d": 0.079}}, "structure": {"cell": {"a": 7.094, "c": 11.634}, "sites": [["Sc", "4c", 0, 0, 0], ["Sc", "16l", 0.1587, 0.6587, 0.1399], ["Co", "8h", 0.3633, 0.8633, 0], ["Cu", "4a", 0, 0, 0.25]], "relaxed_in": "r²SCAN", "starting_structure": "a calculated one from the Alexandria database"}, "ground_state": {"method": "r²SCAN", "program": "our DFT code", "energy_above_hull_meV_per_atom": 72, "magnetic_order": "ferromagnetic"}, "notes_on_the_results": {"notes": ["Within 1.5 eV of the Fermi level the density of states, per eV and atom and averaged over about 0.1 eV, is highest (1.90) at the lower end of that range. Within 1.5 eV of the Fermi level it is lowest (0.69) at −0.60 eV.", "The remaining notes are on the crystal's structure and ground state.", "DFT often gives a metal weak moments that the real one lacks, so this one's may not be real."]}, "run_times": {"this_property": ["Our DFT code, r²SCAN single point with density of states (16 atoms, 6×6×6 k-mesh, 12×12×12 k-mesh for the density of states, spin-polarised): 2.1 min on 16 vCPUs (Intel Xeon)."]}}